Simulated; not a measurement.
{"formula": "Zr5Ga2C3", "space_group": "R-3m", "property": "pair of antisites", "of": {"defect": "Ga and Zr on each other's sites", "charge": 0}, "method": {"name": "r²SCAN supercell, relaxed in a fixed cell", "program": "dft", "known_error": "It wasn't checked against measurement; in our tests larger cells changed it by up to 0.52 eV, and may change it by more where the two atoms aren't neighbours or leave their sites."}, "notes": ["Two nearby atoms of unlike elements, from among Ga and Zr, were exchanged in a supercell of 90 atoms that repeats every 10.0 Å, and all atoms were relaxed in the fixed cell.", "An element's sites are numbered in the order in which the structure lists them."], "values": {"energy_to_exchange_two_nearby_atoms_eV": 4.66}, "structure": {"cell": {"a": 3.34, "c": 50.445}, "sites": [["Zr", "3a", 0, 0, 0], ["Zr", "6c", 0, 0, 0.1918], ["Zr", "6c", 0, 0, 0.2819], ["Ga", "6c", 0, 0, 0.0967], ["C", "3b", 0, 0, 0.5], ["C", "6c", 0, 0, 0.3614]], "relaxed_in": "r²SCAN", "starting_structure": "a calculated one, made by putting other elements into a structure from the Materials Project or the Crystallography Open Database and relaxing it with the learned potential PET-OMat"}, "ground_state": {"method": "r²SCAN", "program": "dft", "energy_above_hull_meV_per_atom": 16, "magnetic_order": "none"}, "notes_on_the_results": {"notes": ["The cheapest pair is Ga–Zr2 (2.97 Å), whose exchange takes 4.66 eV.", "The mean distance to the atoms that were nearest to each site goes from 2.98 to 3.07 Å with Zr on Ga's site (1 Ga and 5 Zr, which end at 2.99 to 3.17 Å) and from 2.31 to 2.23 Å with Ga on Zr2's site (3 C).", "A learned potential (PET-OMat) gave DFT its first guesses, and found no other low minimum by pushing the atoms around this pair, leaving aside any in which it goes back. Also relaxed: Ga–Zr3 (2.99 Å), 0.08 eV higher. A further pair was relaxed only with that potential, which puts Ga–Zr1 (4.88 Å) higher, though it can misrank them."]}, "run_times": {"this_property": ["The learned potential PET-OMat, relaxations of a supercell with an antisite pair (90 atoms, 3 defect positions): 35 s on 16 vCPUs (AMD EPYC).", "r²SCAN relaxation in a fixed cell (90 atoms, 15 k-points, 6 steps): 7 s on one H100 GPU.", "r²SCAN relaxation in a fixed cell, 2 runs (90 atoms, 15 k-points): 53 s (4 steps) and 54 s (5 steps) on 16 vCPUs (AMD EPYC).", "r²SCAN single point, 3 runs (90 atoms): from 2.8 min (108 k-points) to 6.2 min (15 k-points, spin-polarised) on 16 vCPUs (AMD EPYC), summing to 12 min.", "r²SCAN single point, 4 runs: from 10 s (10 atoms, 135 k-points) to 18 min (90 atoms, 15 k-points, spin-polarised) on 4 vCPUs (Intel Xeon), summing to 31 min.", "Together these used 6.0 vCPU-hours and 7 s of an H100.", "Its runs, timed or not, include those on the perfect crystal."]}}